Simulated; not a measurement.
{"material": "HfC on AlN(10-10)", "family": "contacts to nitride semiconductors", "design": {"semiconductor": "AlN", "face": "(10-10)", "contact": "HfC"}, "name": "HfC on AlN(10-10)", "semiconductor": "AlN", "semiconductor_face": "(10-10)", "contact": "HfC", "contact_structure": "rock salt", "contact_space_group": "Fm-3m", "spin": "none, so any magnetic order is left out", "terminating_element": null, "segregated_element": null, "method": "Periodic cells of alternating semiconductor and contact, each with two interfaces and its own orientation of the contact, which takes the strain. The learned potential PET-MAD chose each cell's endings and arrangement. Our DFT code then relaxed all but the semiconductor's middle in r²SCAN (PAW, 480 eV). A barrier joins r²SCAN's Fermi level to the bulk's HSE06 band edges through the electrostatic potential in that middle, with spin–orbit coupling in the valence edge. It and the interface energy are means of the cell's two interfaces. The interface energy is against the bulk semiconductor and the strained contact, whose strain energy is the learned potential's, at the chemical potentials given, which are in the middle of any range that is left free, and against the pure element for any added atoms. That with no reservoir has each cell at the potentials that favour it least, of those that the two crystals allow. A relaxation has settled once its forces are under 0.12 eV/Å and the next step promises under 0.03 eV, or once they are under 0.35 eV/Å and two steps have gained under 0.03 eV.", "check_against_measurements": {"summary": "This method failed its comparison with measurements on such contacts. Against published electron barriers of 13 contacts on GaN and AlN, it was 1.16 eV off (root mean square), though studies of n-type and p-type layers differ by more than that among themselves. Within one study, the difference between two contacts was 1.00 eV off, which is worse than the 0.42 eV of predicting none. AlGaN₂, BN, most compounds and interface energies are unchecked. That comparison came before the search was made to favour stoichiometric faces, and a rerun of most of its cases was still worse than predicting none. The calculated gaps of GaN and AlN are 3.15 and 5.61 eV, against a measured 3.43 (Liu et al., MRS Proceedings) and 6.02 (Physical Review B 82, 075208, 2010). So these values are this method's, and aren't known to be a real contact's.", "properties": {}}, "notes": ["with one cell, the barrier is that of the arrangement found, and another search could give a different one", "every interface is clean and at 0 K; the search lets the outer 3 to 4 Å of each crystal mix, which for a reactive metal can take up most or all of the contact, as that may be only 11 Å thick", "the search is short and can miss the lowest arrangement, and the barriers have no image lowering or band bending", "the k-mesh is shifted to leave out the zone's centre, so states at a band's very edge aren't sampled; a negative barrier means that the Fermi level lies in the band, and its size is rough", "VASP supplied the band edges' small steps from the k-mesh to the true extrema, and the spin–orbit shift", "in choosing the cells, any more or less N than a stoichiometric face has was priced at whichever end of the semiconductor's range of chemical potentials favours it least"], "electron_barrier_eV": 2.18, "hole_barrier_eV": 3.42, "hse06_band_gap_eV": 5.61, "interface_energy_J_per_m2": 2.77, "interface_energy_with_no_reservoir_J_per_m2": 3.22, "values_are": "means over the cells", "cells_without_a_result": 0, "barrier_standard_error_eV": 0.4, "barrier_standard_error_is": "from the difference between a cell's two interfaces", "chemical_potentials_against_the_elements_eV": {"Al": -1.63, "N": -1.63, "Hf": -1.14, "C": -1.14}, "cells": [{"contact_face": "(100)", "contact_strains_percent": [1.1, -5.3], "area_angstrom2": 61.8, "formula": "C33Al72Hf36N72", "electron_barrier_eV": 2.18, "hole_barrier_eV": 3.42, "interface_energy_J_per_m2": 2.77, "rough_electron_barriers_at_the_semiconductors_upper_and_lower_faces_from_the_field_in_its_middle_eV": [2.58, 1.79], "k_mesh": [4, 4, 1], "largest_force_eV_per_angstrom": 0.035, "relaxation_settled": true, "thickest_mixed_layer_angstrom": 0.0, "contact_atoms": 69, "contact_atoms_over_3.6_angstrom_from_the_semiconductors": 48, "structure_from_the_learned_potential": {"lattice_angstrom": [[6.212, 0.0, 0.0], [0.0, 9.947, 0.0], [0.002, 0.659, 38.221]], "species": ["Hf", "Hf", "C", "C", "C", "C", "Hf", "Hf", "Hf", "Hf", "C", "C", "Hf", "Hf", "Hf", "Hf", "C", "C", "Hf", "Hf", "C", "C", "N", "N", "Al", "Al", "Al", "Al", "N", "N", "N", "N", "Al", "Al", "N", "N", "Al", "Al", "N", "N", "Al", "Al", "Al", "Al", "N", "N", "N", "N", "Al", "Al", "N", "N", "Al", "Al", "Al", "N", "Al", "N", "Al", "N", "Al", "N", "Al", "N", "Al", "N", "Al", "N", "Al", "N", "Al", "N", "Al", "N", "Al", "N", "Al", "N", "Al", "N", "Al", "N", "Al", "N", "Al", "N", "Al", "N", "Al", "N", "Al", "N", "Al", "N", "Al", "N", "Al", "N", "Al", "N", "Al", "N", "Al", "N", "Al", "N", "Al", "N", "Al", "N", "Al", "N", "Al", "N", "Al", "N", "Al", "N", "Al", "N", "Al", "N", "Al", "N", "Al", "N", "Al", "N", "Al", "N", "Al", "N", "Al", "N", "Al", "Al", "N", "N", "Al", "Al", "N", "N", "N", "N", "Al", "Al", "Al", "Al", "N", "N", "Al", "Al", "N", "N", "Al", "Al", "N", "N", "N", "N", "Al", "N", "Al", "Al", "Al", "N", "C", "C", "Hf", "Hf", "C", "Hf", "Hf", "C", "C", "Hf", "Hf", "Hf", "C", "C", "Hf", "C", "C", "Hf", "Hf", "Hf", "C", "C", "Hf", "C", "C", "C", "C", "C", "C", "Hf", "Hf", "Hf", "Hf", "Hf", "Hf", "C", "C", "C", "C", "C", "C", "Hf", "Hf", "Hf", "Hf", "Hf", "Hf"], "cartesian_positions_angstrom": [[-0.003, 2.619, -15.71], [3.103, 2.619, -15.71], [4.654, 0.951, -15.582], [1.548, 0.951, -15.582], [4.655, 4.259, -15.525], [1.549, 4.259, -15.527], [-0.002, 9.224, -15.615], [3.104, 9.224, -15.615], [-0.002, 5.938, -15.575], [3.103, 5.938, -15.575], [4.655, 7.583, -15.448], [1.549, 7.583, -15.447], [4.658, 0.956, -13.45], [1.552, 0.956, -13.45], [1.551, 4.252, -13.355], [4.657, 4.252, -13.354], [-0.003, 9.449, -13.254], [3.103, 9.449, -13.254], [1.552, 7.594, -13.179], [4.658, 7.594, -13.179], [3.103, 5.797, -13.145], [-0.003, 5.797, -13.145], [3.104, 3.254, -11.444], [6.21, 3.254, -11.444], [-0.001, 9.721, -11.205], [3.105, 9.721, -11.205], [3.105, 5.208, -11.141], [-0.001, 5.208, -11.141], [3.107, 7.872, -11.067], [0.001, 7.872, -11.067], [1.551, 0.614, -10.478], [4.657, 0.614, -10.478], [4.658, 2.583, -10.476], [1.552, 2.583, -10.476], [4.658, 5.551, -10.213], [1.552, 5.551, -10.212], [1.554, 7.412, -10.135], [4.66, 7.412, -10.135], [4.658, 3.046, -8.628], [1.552, 3.046, -8.628], [1.552, 9.987, -8.536], [4.658, 9.987, -8.536], [4.658, 4.932, -8.447], [1.552, 4.932, -8.447], [4.658, 8.093, -8.446], [1.553, 8.093, -8.446], [-0.001, 0.607, -7.667], [3.105, 0.607, -7.667], [6.211, 2.489, -7.668], [3.105, 2.489, -7.668], [3.105, 5.561, -7.603], [-0.001, 5.561, -7.603], [6.212, 7.472, -7.563], [3.106, 7.472, -7.563], [3.106, 0.021, -5.822], [3.106, 8.072, -5.814], [3.106, 4.976, -5.8], [3.106, 3.078, -5.872], [6.212, 0.021, -5.822], [6.212, 8.072, -5.814], [6.212, 4.976, -5.8], [6.212, 3.078, -5.872], [1.553, 7.475, -4.931], [1.553, 5.576, -4.931], [1.553, 2.501, -4.931], [1.553, 0.602, -4.931], [4.659, 7.475, -4.931], [4.659, 5.576, -4.931], [4.659, 2.501, -4.931], [4.659, 0.602, -4.931], [4.659, 0.014, -3.138], [4.659, 8.062, -3.138], [4.659, 4.988, -3.138], [4.659, 3.089, -3.138], [1.553, 0.014, -3.138], [1.553, 8.062, -3.138], [1.553, 4.988, -3.138], [1.553, 3.089, -3.138], [3.106, 7.475, -2.242], [3.106, 5.576, -2.242], [3.106, 2.501, -2.242], [3.106, 0.602, -2.242], [6.212, 7.475, -2.242], [6.212, 5.576, -2.242], [6.212, 2.501, -2.242], [6.212, 0.602, -2.242], [6.212, 0.014, -0.448], [6.212, 8.062, -0.448], [6.212, 4.988, -0.448], [6.212, 3.089, -0.448], [3.106, 0.014, -0.448], [3.106, 8.062, -0.448], [3.106, 4.988, -0.448], [3.106, 3.089, -0.448], [4.659, 7.475, 0.448], [4.659, 5.576, 0.448], [4.659, 2.501, 0.448], [4.659, 0.602, 0.448], [1.553, 7.475, 0.448], [1.553, 5.576, 0.448], [1.553, 2.501, 0.448], [1.553, 0.602, 0.448], [1.553, 0.014, 2.242], [1.553, 8.062, 2.242], [1.553, 4.988, 2.242], [1.553, 3.089, 2.242], [4.659, 0.014, 2.242], [4.659, 8.062, 2.242], [4.659, 4.988, 2.242], [4.659, 3.089, 2.242], [6.212, 7.475, 3.138], [6.212, 5.576, 3.138], [6.212, 2.501, 3.138], [6.212, 0.602, 3.138], [3.106, 7.475, 3.138], [3.106, 5.576, 3.138], [3.106, 2.501, 3.138], [3.106, 0.602, 3.138], [3.106, 0.014, 4.931], [3.106, 8.062, 4.931], [3.106, 4.988, 4.931], [3.106, 3.089, 4.931], [6.212, 0.014, 4.931], [6.212, 8.062, 4.931], [6.212, 4.988, 4.931], [6.212, 3.089, 4.931], [1.553, 7.464, 5.803], [1.553, 5.565, 5.853], [1.553, 2.508, 5.831], [1.553, 0.613, 5.81], [4.659, 7.465, 5.808], [4.658, 5.565, 5.864], [4.659, 2.511, 5.834], [4.659, 0.613, 5.814], [1.554, 9.965, 7.566], [4.66, 9.964, 7.57], [1.554, 8.055, 7.591], [4.66, 8.05, 7.606], [1.554, 4.975, 7.649], [4.66, 4.985, 7.669], [1.554, 3.092, 7.671], [4.66, 3.1, 7.676], [6.212, 0.65, 8.443], [3.107, 0.65, 8.443], [0.007, 7.421, 8.457], [3.1, 7.421, 8.457], [3.107, 2.539, 8.558], [6.213, 2.539, 8.558], [0.018, 5.528, 8.597], [3.089, 5.528, 8.597], [0.016, 9.917, 10.133], [3.096, 9.916, 10.134], [0.032, 8.079, 10.198], [3.076, 8.079, 10.198], [3.115, 5.073, 10.456], [6.205, 5.074, 10.457], [6.209, 3.084, 10.521], [3.107, 3.084, 10.522], [1.556, 0.407, 11.083], [4.662, 0.382, 11.084], [4.66, 7.73, 11.081], [4.66, 5.89, 11.149], [1.553, 7.696, 11.162], [4.658, 2.238, 11.255], [1.552, 2.248, 11.27], [1.554, 5.756, 11.45], [4.654, 8.149, 13.176], [1.548, 8.201, 13.178], [0.002, 9.947, 13.208], [3.095, 9.947, 13.208], [1.548, 1.792, 13.318], [3.146, 6.542, 13.336], [6.163, 6.541, 13.338], [4.653, 1.776, 13.36], [4.655, 4.848, 13.471], [3.15, 3.279, 13.573], [6.16, 3.278, 13.576], [1.55, 8.242, 15.588], [3.101, 9.897, 15.512], [6.207, 9.897, 15.512], [4.656, 8.253, 15.619], [3.088, 6.578, 15.582], [0.008, 6.578, 15.582], [1.55, 1.592, 15.686], [4.655, 1.58, 15.712], [4.655, 4.956, 15.759], [3.092, 3.269, 15.71], [0.005, 3.268, 15.712], [1.55, 4.946, 15.832], [1.55, 4.94, 18.006], [1.549, 1.592, 17.979], [1.549, 8.244, 17.963], [4.655, 4.939, 18.016], [4.655, 1.594, 17.98], [4.655, 8.246, 17.957], [3.108, 3.258, 18.019], [3.1, 9.884, 17.982], [3.106, 6.616, 18.007], [6.206, 3.258, 18.02], [6.213, 9.884, 17.982], [6.206, 6.616, 18.007], [6.21, 3.27, 20.32], [6.209, 9.887, 20.316], [6.209, 6.595, 20.341], [3.103, 3.27, 20.32], [3.104, 9.887, 20.316], [3.103, 6.595, 20.341], [1.552, 1.592, 20.286], [1.552, 8.241, 20.31], [1.552, 4.952, 20.311], [4.658, 1.591, 20.289], [4.658, 8.242, 20.313], [4.658, 4.952, 20.308]]}, "structure_relaxed_in_r2scan": {"lattice_angstrom": [[6.212, 0.0, 0.0], [0.0, 9.947, 0.0], [-0.002, 0.669, 38.325]], "species": ["Hf", "Hf", "C", "C", "C", "C", "Hf", "Hf", "Hf", "Hf", "C", "C", "Hf", "Hf", "Hf", "Hf", "C", "C", "Hf", "Hf", "C", "C", "N", "N", "Al", "Al", "Al", "Al", "N", "N", "N", "N", "Al", "Al", "N", "N", "Al", "Al", "N", "N", "Al", "Al", "Al", "Al", "N", "N", "N", "N", "Al", "Al", "N", "N", "Al", "Al", "Al", "N", "Al", "N", "Al", "N", "Al", "N", "Al", "N", "Al", "N", "Al", "N", "Al", "N", "Al", "N", "Al", "N", "Al", "N", "Al", "N", "Al", "N", "Al", "N", "Al", "N", "Al", "N", "Al", "N", "Al", "N", "Al", "N", "Al", "N", "Al", "N", "Al", "N", "Al", "N", "Al", "N", "Al", "N", "Al", "N", "Al", "N", "Al", "N", "Al", "N", "Al", "N", "Al", "N", "Al", "N", "Al", "N", "Al", "N", "Al", "N", "Al", "N", "Al", "N", "Al", "N", "Al", "N", "Al", "N", "Al", "Al", "N", "N", "Al", "Al", "N", "N", "N", "N", "Al", "Al", "Al", "Al", "N", "N", "Al", "Al", "N", "N", "Al", "Al", "N", "N", "N", "N", "Al", "N", "Al", "Al", "Al", "N", "C", "C", "Hf", "Hf", "C", "Hf", "Hf", "C", "C", "Hf", "Hf", "Hf", "C", "C", "Hf", "C", "C", "Hf", "Hf", "Hf", "C", "C", "Hf", "C", "C", "C", "C", "C", "C", "Hf", "Hf", "Hf", "Hf", "Hf", "Hf", "C", "C", "C", "C", "C", "C", "Hf", "Hf", "Hf", "Hf", "Hf", "Hf"], "cartesian_positions_angstrom": [[-0.001, 2.61, -15.745], [3.105, 2.61, -15.745], [4.658, 0.934, -15.63], [1.552, 0.936, -15.629], [4.658, 4.257, -15.589], [1.552, 4.258, -15.589], [-0.001, 9.209, -15.642], [3.105, 9.209, -15.642], [-0.0, 5.912, -15.599], [3.105, 5.912, -15.599], [4.658, 7.569, -15.482], [1.552, 7.569, -15.485], [4.658, 0.969, -13.49], [1.552, 0.97, -13.489], [1.552, 4.2, -13.37], [4.658, 4.199, -13.369], [-0.001, 9.438, -13.288], [3.105, 9.438, -13.288], [1.552, 7.568, -13.213], [4.658, 7.567, -13.216], [3.106, 5.758, -13.186], [-0.001, 5.758, -13.186], [3.106, 3.267, -11.368], [6.212, 3.267, -11.368], [-0.0, 9.724, -11.243], [3.106, 9.724, -11.243], [3.106, 5.206, -11.164], [-0.0, 5.206, -11.164], [3.106, 7.896, -11.028], [0.001, 7.896, -11.028], [1.553, 0.615, -10.475], [4.659, 0.615, -10.475], [4.659, 2.585, -10.472], [1.553, 2.585, -10.472], [4.659, 5.574, -10.217], [1.553, 5.573, -10.217], [1.553, 7.429, -10.145], [4.659, 7.429, -10.146], [4.659, 3.058, -8.593], [1.553, 3.058, -8.593], [1.553, 9.995, -8.572], [4.659, 9.995, -8.572], [4.659, 4.946, -8.478], [1.553, 4.946, -8.478], [4.659, 8.102, -8.426], [1.553, 8.102, -8.425], [-0.0, 0.612, -7.666], [3.106, 0.612, -7.666], [6.212, 2.497, -7.67], [3.106, 2.497, -7.67], [3.106, 5.57, -7.6], [-0.0, 5.57, -7.6], [6.212, 7.483, -7.572], [3.106, 7.483, -7.572], [3.106, 0.023, -5.843], [3.106, 8.072, -5.802], [3.106, 4.979, -5.816], [3.106, 3.08, -5.855], [6.212, 0.023, -5.844], [6.212, 8.072, -5.802], [6.212, 4.979, -5.816], [6.212, 3.08, -5.855], [1.553, 7.475, -4.931], [1.553, 5.576, -4.931], [1.553, 2.501, -4.931], [1.553, 0.602, -4.931], [4.659, 7.475, -4.931], [4.659, 5.576, -4.931], [4.659, 2.501, -4.931], [4.659, 0.602, -4.931], [4.659, 0.014, -3.138], [4.659, 8.062, -3.138], [4.659, 4.988, -3.138], [4.659, 3.089, -3.138], [1.553, 0.014, -3.138], [1.553, 8.062, -3.138], [1.553, 4.988, -3.138], [1.553, 3.089, -3.138], [3.106, 7.475, -2.242], [3.106, 5.576, -2.242], [3.106, 2.501, -2.242], [3.106, 0.602, -2.242], [6.212, 7.475, -2.242], [6.212, 5.576, -2.242], [6.212, 2.501, -2.242], [6.212, 0.602, -2.242], [6.212, 0.014, -0.448], [6.212, 8.062, -0.448], [6.212, 4.988, -0.448], [6.212, 3.089, -0.448], [3.106, 0.014, -0.448], [3.106, 8.062, -0.448], [3.106, 4.988, -0.448], [3.106, 3.089, -0.448], [4.659, 7.475, 0.448], [4.659, 5.576, 0.448], [4.659, 2.501, 0.448], [4.659, 0.602, 0.448], [1.553, 7.475, 0.448], [1.553, 5.576, 0.448], [1.553, 2.501, 0.448], [1.553, 0.602, 0.448], [1.553, 0.014, 2.242], [1.553, 8.062, 2.242], [1.553, 4.988, 2.242], [1.553, 3.089, 2.242], [4.659, 0.014, 2.242], [4.659, 8.062, 2.242], [4.659, 4.988, 2.242], [4.659, 3.089, 2.242], [6.212, 7.475, 3.138], [6.212, 5.576, 3.138], [6.212, 2.501, 3.138], [6.212, 0.602, 3.138], [3.106, 7.475, 3.138], [3.106, 5.576, 3.138], [3.106, 2.501, 3.138], [3.106, 0.602, 3.138], [3.106, 0.014, 4.931], [3.106, 8.062, 4.931], [3.106, 4.988, 4.931], [3.106, 3.089, 4.931], [6.212, 0.014, 4.931], [6.212, 8.062, 4.931], [6.212, 4.988, 4.931], [6.212, 3.089, 4.931], [1.553, 7.465, 5.817], [1.553, 5.567, 5.841], [1.553, 2.508, 5.847], [1.553, 0.612, 5.8], [4.659, 7.465, 5.821], [4.659, 5.567, 5.851], [4.659, 2.512, 5.851], [4.659, 0.613, 5.801], [1.553, 9.972, 7.574], [4.659, 9.97, 7.574], [1.553, 8.061, 7.592], [4.659, 8.055, 7.602], [1.553, 4.98, 7.653], [4.659, 4.991, 7.675], [1.553, 3.095, 7.666], [4.659, 3.104, 7.672], [6.21, 0.652, 8.424], [3.108, 0.652, 8.424], [0.005, 7.432, 8.483], [3.1, 7.432, 8.483], [3.106, 2.542, 8.581], [6.212, 2.542, 8.581], [0.018, 5.54, 8.574], [3.089, 5.54, 8.575], [0.006, 9.927, 10.14], [3.1, 9.927, 10.14], [0.022, 8.092, 10.206], [3.083, 8.092, 10.206], [3.112, 5.074, 10.462], [6.206, 5.074, 10.462], [6.212, 3.089, 10.501], [3.104, 3.089, 10.501], [1.553, 0.425, 11.031], [4.659, 0.418, 11.05], [4.658, 7.704, 11.109], [4.66, 5.868, 11.13], [1.552, 7.695, 11.171], [4.658, 2.257, 11.276], [1.552, 2.246, 11.277], [1.553, 5.762, 11.406], [4.656, 8.149, 13.194], [1.55, 8.196, 13.198], [-0.005, 9.929, 13.228], [3.104, 9.929, 13.228], [1.55, 1.783, 13.325], [3.122, 6.498, 13.352], [6.189, 6.498, 13.351], [4.656, 1.768, 13.368], [4.656, 4.843, 13.526], [3.135, 3.301, 13.618], [6.177, 3.301, 13.618], [1.55, 8.238, 15.64], [3.103, 9.894, 15.544], [6.208, 9.894, 15.544], [4.656, 8.243, 15.639], [3.096, 6.588, 15.626], [0.004, 6.588, 15.626], [1.55, 1.594, 15.719], [4.656, 1.575, 15.738], [4.656, 4.954, 15.792], [3.098, 3.263, 15.754], [0.002, 3.263, 15.754], [1.55, 4.945, 15.84], [1.55, 4.937, 18.036], [1.55, 1.59, 18.015], [1.55, 8.247, 17.994], [4.656, 4.937, 18.055], [4.656, 1.59, 18.012], [4.656, 8.246, 17.995], [3.106, 3.258, 18.059], [3.102, 9.884, 18.033], [3.105, 6.608, 18.051], [6.205, 3.258, 18.059], [6.209, 9.884, 18.033], [6.206, 6.608, 18.051], [6.209, 3.266, 20.378], [6.209, 9.885, 20.377], [6.209, 6.598, 20.397], [3.102, 3.266, 20.378], [3.103, 9.885, 20.377], [3.103, 6.598, 20.397], [1.55, 1.59, 20.339], [1.55, 8.237, 20.369], [1.55, 4.95, 20.364], [4.656, 1.592, 20.343], [4.656, 8.236, 20.366], [4.656, 4.948, 20.36]]}}], "notes_on_the_results": {"notes": ["the search could add or remove atoms at the chemical potentials given, as if from a reservoir, and the interface energy includes what that gained; had the two crystals been their only source, with pure elements left over, the same cells would give 3.22 J/m², or less if those elements reacted in turn"]}, "run_times": ["structure search with the learned potential PET-MAD (213 atoms): 684 s on 16 vCPUs (AMD EPYC).", "r²SCAN relaxation in our DFT code (213 atoms): 293 s on 16 vCPUs (Intel Xeon).", "r²SCAN single point in our DFT code (213 atoms): 1,617 s on 16 vCPUs (Intel Xeon)."]}